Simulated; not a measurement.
{"formula": "C10H11N3OS", "space_group": "P-1", "property": "refractive index and optical absorption", "method": {"name": "r²SCAN+rVV10 by independent particles, moved to HSE06's gap, without excitons, local fields, phonons or spin–orbit coupling", "program": "dft", "known_error": "In our tests on three crystals of molecules or rare-gas atoms the refractive index was 6 to 9% too high, partly because their relaxed cells are denser than the measured ones."}, "notes": ["Local fields, which are strong in a molecule or a molecular ion, would lower the index most along its bonds, and can halve the birefringence, though they hardly changed a carbonate's.", "The onsets rest on HSE06's gap, which is too narrow in such crystals, and leave out excitons, which lower a real edge and so take back much of that error, or reverse it. In our two tests, that gap lay 0.3 and 0.4 eV above the measured edge of absorption.", "Coordinates of k are in the reciprocal axes of the conventional cell.", "The remaining notes are on the crystal's structure and ground state.", "In a crystal of molecules, the gap in r²SCAN+rVV10 was typically 35 to 45% narrower than by G₀W₀ in our tests."], "values": {"refractive_index_at_long_wavelengths": 1.79, "electronic_permittivity": 3.2, "refractive_index_at_589_nm": 1.84, "refractive_index_at_589_nm_by_polarisation": {"at 29° from c": 1.55, "at 51° from a": 1.88, "at 35° from b": 2.05}, "birefringence_at_long_wavelengths": 0.438, "birefringence_at_589_nm": 0.502, "abbe_number": 20, "onset_of_direct_absorption_at_1_per_μm_eV": 3.69, "onset_above_band_gap_eV": 0.04, "onset_of_direct_absorption_at_10_per_μm_eV": 4.66, "direct_absorption_at_589_nm_per_μm": 0, "efficiency_of_an_ideal_solar_cell_0.5_μm_thick_by_direct_absorption_percent": 0.6}, "structure": {"cell": {"a": 7.638, "b": 8.76, "c": 9.221, "alpha": 114.67, "beta": 110.93, "gamma": 94.53}, "sites": [["C", "2i", 0.0663, 0.4167, 0.323], ["C", "2i", 0.0817, 0.2912, 0.8905], ["C", "2i", 0.0967, 0.8606, 0.8382], ["C", "2i", 0.1547, 0.0504, 0.9096], ["C", "2i", 0.2276, 0.2108, 0.5611], ["C", "2i", 0.2589, 0.4, 0.0314], ["C", "2i", 0.2467, 0.2198, 0.406], ["C", "2i", 0.3347, 0.1487, 0.0536], ["C", "2i", 0.3871, 0.327, 0.1147], ["C", "2i", 0.3873, 0.1395, 0.6447], ["H", "2i", 0.0226, 0.6577, 0.1791], ["H", "2i", 0.0846, 0.1269, 0.5147], ["H", "2i", 0.2342, 0.3405, 0.6569], ["H", "2i", 0.2629, 0.0972, 0.3194], ["H", "2i", 0.2947, 0.5383, 0.0736], ["H", "2i", 0.3708, 0.3263, 0.4518], ["H", "2i", 0.3614, 0.0013, 0.5557], ["H", "2i", 0.4308, 0.0865, 0.1142], ["H", "2i", 0.3937, 0.1533, 0.7697], ["H", "2i", 0.4696, 0.7922, 0.3291], ["H", "2i", 0.5261, 0.4063, 0.2261], ["O", "2i", 0.1087, 0.6036, 0.8006], ["N", "2i", 0.0298, 0.1196, 0.8294], ["N", "2i", 0.0768, 0.254, 0.2984], ["N", "2i", 0.2124, 0.7808, 0.9026], ["S", "2i", 0.2258, 0.6077, 0.4666]], "relaxed_in": "r²SCAN+rVV10", "starting_structure": "a measured one from the Crystallography Open Database"}, "ground_state": {"method": "r²SCAN+rVV10", "program": "dft", "energy_above_hull_meV_per_atom": 263, "magnetic_order": "none"}, "notes_on_the_results": {"notes": ["Every transition is moved up by 0.80 eV, which makes the least direct gap 3.69 eV, as in HSE06. The band gap in HSE06 is 3.66 eV, and without phonons nothing is absorbed between the two.", "The transition across r²SCAN+rVV10's least direct gap, at the zone-boundary point k = (0, 0.5, 0), is forbidden or nearly so: its Kane energy 2|p|²/m is under 0.01 eV. The first transition at that point whose mean Kane energy is 1 eV or more lies 1.19 eV higher.", "Some polarisation reaches 1 per μm at 3.69 eV, and at 4.59 eV all of them do, a spread of 0.89 eV. The first polarisation lies at 26° from b and the last at 24° from c, 64° apart.", "Up to 11 eV, the mean ε₂, smoothed by 0.1 eV, has peaks of 0.63 at 3.8 eV, 6.4 at 5.2 eV, 1.9 at 6.2 eV and 1.8 at 7.5 eV."]}, "run_times": {"this_property": ["HSE06 single point with band energies (52 atoms, 3×3×3 k-mesh, bands at 8 k-points): 28 s on 32 vCPUs (Intel Xeon).", "r²SCAN+rVV10 single point with independent-particle optics (52 atoms, 36 k-points, 202 bands, k·p interpolation between the k-points): 33 s on 16 vCPUs (AMD EPYC).", "r²SCAN+rVV10 single point with independent-particle optics (52 atoms, 36 k-points, 1 k-point for the optics, 73 empty bands): 24 s on 16 vCPUs (AMD EPYC).", "Together these used 30 vCPU-minutes."]}}